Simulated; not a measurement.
{"formula": "Mg2CoPd9", "space_group": "P4/mmm", "property": "magnetocrystalline anisotropy and orbital moments", "method": {"name": "r²SCAN with spin–orbit coupling, in the projected form, by second variation, summed by tetrahedra", "program": "dft", "known_error": "On 20 ferromagnetic metals in our tests, given their measured structures and orders, it had the measured easy direction for 16 and the anisotropy constant within a factor of two for 10, but another order can reverse its sign. r²SCAN has no unique form for spins that can tilt. On 60 random magnets with small cells, in the DFT code but with smearing, older PAW data and coarser k-meshes, the spin–orbit part in its multicollinear form, which we trust less, differed from the projected form's by a median of 21%, and had the other sign for 6. In the projected form, second variation came within 10% of self-consistent runs for 56 of the 58 of those that had both."}, "notes": ["In the calculated order, spins are opposed in half of the Co–Co pairs at 3.90 Å and in all at 5.52 Å. The real crystal's pattern can be another.", "The anisotropy is for 0 K, and includes the dipolar energy. We haven't tested the orbital moments against measurements.", "An element's sites are numbered as they come in the structure.", "The remaining notes are on the crystal's structure and ground state.", "r²SCAN puts the magnetic metals Cr, Fe and Co too low in energy beside many of their compounds, so one that has been made can seem unstable, most of all where that element is among its competing phases.", "r²SCAN can give a metal moments that are too large, or that the real one lacks, and can choose the wrong order."], "caution": "The crystal's structure or ground state is in some doubt; see the notes after the results.", "structure": {"cell": {"a": 3.903, "c": 11.71}, "sites": [["Mg", "2g", 0, 0, 0.3311], ["Co", "1a", 0, 0, 0], ["Pd", "1c", 0.5, 0.5, 0], ["Pd", "2e", 0, 0.5, 0.5], ["Pd", "2h", 0.5, 0.5, 0.3302], ["Pd", "4i", 0, 0.5, 0.1606]], "relaxed_in": "r²SCAN", "starting_structure": "a calculated one from the Alexandria database"}, "values": {"anisotropy_constant_MJ_per_m3": 0.013, "anisotropy_energy_meV_per_magnetic_atom": 0.015, "easy_axis": "a", "hard_axis": "b", "direction_is_clear_of_the_k_point_error": true, "orbital_moments_μB": {"spins along a": {"Co": 0.083, "Pd4": 0.004}, "spins along c": {"Co": 0.085, "Pd4": 0.004}}}, "ground_state": {"method": "r²SCAN", "program": "dft", "energy_above_hull_meV_per_atom": 26, "magnetic_order": "antiferromagnetic"}, "notes_on_the_results": {"notes": ["Spin–orbit coupling is added to the collinear state by second variation. In r²SCAN the spin moments within atomic spheres are Co ±2.38; Pd4 ±0.05 and 0.00 μB.", "The easiest direction is a. Spins along c cost 0.0146 meV per magnetic atom more, and along b, the hardest, 0.0285. The barrier between the first two is K = 0.0132 MJ/m³, to within about 0.0063 from the k-points and how they are summed. The order has less symmetry than the crystal, and this is for the domain whose spins are reversed by the shortest step along b and kept by that along a.", "In meV per magnetic atom, the energy along c less that along a is made of +0.0062 from spin–orbit coupling in second variation with smearing, +0.0007 from removing the smearing and +0.0078 from the dipolar fields between the atoms (without a sample's shape). Half the change in each element's spin–orbit energy is Mg −0.0001, Co −0.0059, Pd +0.0141. That splits what two elements cause together equally between them, and would add up to the first part if second order were exact.", "Orbital moments are means over a site's atoms, projected on orthogonalised (Löwdin) atomic orbitals, in second variation, and positive where parallel to the atom's spin.", "The dipolar part is summed over the spin density of the run without spin–orbit coupling. It leaves out each atom's field on itself, taking an atom to be all the points that lie nearest to it. With touching spheres as the atoms, it would be +0.0074 meV per magnetic atom, in place of +0.0078.", "In its projected form, r²SCAN sees the spin density only along the direction that is being tested, so a tilt of the spins away from that direction has no exchange field.", "The finest k-mesh has 1,440 points. The directions' energies are summed on it by tetrahedra, which have no smearing but converge more slowly with the k-mesh. The density, the spin and orbital moments and the elements' shares have a Gaussian smearing of 0.1 eV. The PAW data and the cutoff, of 561 eV, are the defaults of the DFT code.", "The remaining notes are on the crystal's structure and ground state.", "In its magnetic order, a distortion strains the crystal by up to 0.4%, which is averaged out in the structure that is given."]}, "run_times": {"this_property": ["r²SCAN single point (24 atoms, 180 k-points, spin-polarised): 4.8 min on 16 vCPUs (Intel Xeon).", "NumPy and SciPy, dipolar sum over the spin density: 26 s on 16 vCPUs (Intel Xeon).", "r²SCAN single point with force-theorem magnetic anisotropy, continued from the converged state (24 atoms, 180 k-points, 1,440-point k-mesh for the non-self-consistent bands, spin-polarised): 26 min on 16 vCPUs (Intel Xeon).", "Together these used 8.4 vCPU-hours."]}}